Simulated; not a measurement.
{"formula": "CsKSiSeS2", "space_group": "C2/m", "property": "band gap", "method": {"name": "HSE06, without phonons or spin–orbit coupling, but for the values that name the coupling", "program": "dft", "known_error": "In our tests on 150 semiconductors to which it gave 1 to 4 eV, HSE06 missed the measured gap by 0.3 eV on average, and was up to about 1 eV too narrow in ionic ones."}, "notes": ["Coordinates of k are in the reciprocal axes of the conventional cell."], "values": {"band_gap_eV": 3.51, "gap_type": "indirect", "valence_top_at": "zone-boundary point k = (1, 0, 0)", "conduction_bottom_at": "zone-boundary point k = (1, 0, −0.5)", "least_direct_gap_eV": 3.61, "least_direct_gap_at": "zone-boundary point k = (1, 0, −0.5)", "band_gap_with_spin_orbit_eV": 3.49}, "structure": {"cell": {"a": 13.539, "b": 6.922, "c": 9.914, "beta": 127.87}, "sites": [["Cs", "4i", 0.2101, 0, 0.8282], ["K", "4i", 0.423, 0, 0.637], ["Si", "4i", 0.1198, 0, 0.1813], ["Se", "4i", 0.1173, 0, 0.4027], ["S", "4g", 0, 0.2331, 0], ["S", "4i", 0.2962, 0, 0.2418]], "relaxed_in": "r²SCAN+rVV10", "starting_structure": "a calculated one from the Open Quantum Materials Database"}, "ground_state": {"method": "r²SCAN+rVV10", "program": "dft", "energy_above_hull_meV_per_atom": 2, "band_gap_eV": 2.88, "magnetic_order": "none"}, "notes_on_the_results": {"notes": ["The gap with spin–orbit coupling is HSE06's, less the 0.02 eV that the coupling takes from the gap in r²SCAN on this structure."]}, "run_times": {"this_property": ["HSE06 single point with band energies (12 atoms, 36 k-points, bands at 4 k-points): 35 s on 16 vCPUs (Intel Xeon).", "r²SCAN single point, 2 runs (12 atoms): 9 s (36 k-points) and 22 s (108 k-points) on 4 vCPUs (Intel Xeon).", "r²SCAN single point with band energies (12 atoms, 36 k-points, bands at 62 k-points): 12 s on 16 vCPUs (Intel Xeon).", "r²SCAN single point with band energies (12 atoms, 36 k-points, bands at 10 k-points): 21 s on 4 vCPUs (Intel Xeon).", "r²SCAN+SOC single point with band energies (12 atoms, 36 k-points, with a search for the band edges over many further k-points): 21 s on 16 vCPUs (Intel Xeon).", "Together these used 22 vCPU-minutes.", "Of these, the runs added for a study of the band edges with spin–orbit coupling (methods run: r²SCAN, r²SCAN+SOC) used 12 vCPU-minutes.", "A calculation may also rest on runs that weren't added for it."]}}